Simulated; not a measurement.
{"formula": "La3Cu2Al2", "space_group": "Immm", "property": "orbital make-up of the electronic states", "method": {"name": "r²SCAN, with Löwdin's projections of the states", "program": "our DFT code", "known_error": "In our tests on 61 crystals, our DFT code and VASP agreed within 0.05 eV on a centre and 1 point on a share nine times in ten, but another choice of orbitals often changes a share by 10 to 60% of itself, and typically moves a centre by 0.1 eV, or by 0.3 for an early metal's d and 0.7 for a metal's p."}, "notes": ["Our DFT code projects the states on free atoms' orbitals, made orthogonal by Löwdin's method, and our own script averages over energy, so counts and shares are approximate.", "A shell's centre is the mean energy of the middle 80% of its filled states, over all its element's atoms, and its marks are the means around their 10% and 90% points. Its count includes its share of the bonds, so a formally empty shell has one too.", "Energies are from the Fermi level, and states are counted down to −12 eV, or −17 for La 5d and Al 3p. A shell may have gaps between its marks, so its centre is a mean and needn't be a level. Weight in a distant band can pull a mark far out, and the centre too.", "Densities of states are of both spins, and are converged to about 5%, except beside narrow peaks and in dips. Those at the Fermi level are averaged over about 0.1 eV, so beside a steep edge they take in its tail.", "The rest of the states lies in shells that aren't named, such as most elements' outer s, or in no orbital, as between the atoms. Most metals' empty p shells aren't projected on, so their neighbours' counts and shares take in part of that weight.", "The d shell of La is wide enough to take in part of the neighbours' states, so its weight in the filled states and at the Fermi level can be too high.", "The f shell of La is empty in the free atom, so its count is mixed in from other states, and its weight in the filled states and at the Fermi level depends much on the projection."], "structure": {"cell": {"a": 3.832, "b": 4.554, "c": 20.001}, "sites": [["La", "2a", 0, 0, 0], ["La", "4j", 0.5, 0, 0.3116], ["Cu", "4i", 0, 0, 0.4352], ["Al", "4j", 0.5, 0, 0.1324]], "relaxed_in": "r²SCAN", "starting_structure": "a calculated one from the Alexandria database"}, "values": {"filled_shells": {"La 5d": {"electrons_per_atom": 2.3, "centre_eV": -1.71, "lower_mark_eV": -4.7, "upper_mark_eV": -0.2}, "La 4f": {"electrons_per_atom": 0.1, "centre_eV": -1.17, "lower_mark_eV": -3.5, "upper_mark_eV": -0.2}, "Cu 3d": {"electrons_per_atom": 9.7, "centre_eV": -3.03, "lower_mark_eV": -3.5, "upper_mark_eV": -2.5}, "Al 3p": {"electrons_per_atom": 2.2, "centre_eV": -1.54, "lower_mark_eV": -3.8, "upper_mark_eV": -0.3}}, "states_at_the_fermi_level_per_eV_per_atom": 0.7, "mean_states_per_eV_per_atom_in_ranges_from_the_fermi_level": {"−1.5 to 0 eV": 0.77, "−0.3 to 0 eV": 0.8, "0 to 0.3 eV": 0.86, "0 to 1.5 eV": 0.85}, "shares_at_the_fermi_level_percent": {"La 5d": 55, "Al 3p": 24, "La 4f": 5, "Cu 3d": 4, "the rest": 12}, "states_at_the_fermi_level_per_eV_per_atom_of_its_element": {"La 5d": 0.9, "La 4f": 0.088, "Cu 3d": 0.088, "Al 3p": 0.58}}, "ground_state": {"method": "r²SCAN", "program": "our DFT code", "energy_above_hull_meV_per_atom": 79, "magnetic_order": "none"}, "notes_on_the_results": {"notes": ["Within 1.5 eV of the Fermi level the density of states, per eV and atom and averaged over about 0.1 eV, is highest (1.21) at +0.30 eV. It stays above half of that from −1.08 to +1.13 eV. Within 1.5 eV of the Fermi level it is lowest (0.50) at the lower end of that range."]}, "run_times": {"this_property": ["Our DFT code, r²SCAN single point with density of states (7 atoms, 10×10×10 k-mesh, 18×18×18 k-mesh for the density of states): 59 s on 16 vCPUs (Intel Xeon)."]}}